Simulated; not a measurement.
{"formula": "Cu2ScO4", "space_group": "C2/c", "property": "infrared spectrum", "method": {"name": "r²SCAN, from the harmonic vibrations at Γ and the Born charges, with those charges from Berry phases, and with the electronic permittivity in HSE06", "program": "dft", "known_error": "In our tests of r²SCAN on 200 measured infrared and Raman lines of 41 crystals, half of the frequencies were within 1.6% and nine in ten within 7%, soft ones worst, but no intensity was compared with a measurement; none of those tests was on a magnet."}, "notes": ["In our tests HSE06's electronic permittivity was 5% below the measured one in MnO, and 7 to 25% below PBEsol+U's in four oxides.", "By symmetry, the optical modes are 7Ag + 8Bg, seen in Raman spectra alone; and 12Au + 12Bu, seen in infrared spectra alone.", "Only a few kinds of bond are examined in naming a mode's motion, so it may also stretch others.", "The lines are at their harmonic, transverse frequencies. Stability away from Γ wasn't calculated. Intensities are areas, averaged over directions and for a mole of the formula as it's written. A relative one has the largest as 100, and is null where symmetry forbids the line. Brackets give the direction of the field that is absorbed. Only the main shares of the kinetic energy are given.", "The remaining notes are on the crystal's structure and ground state.", "r²SCAN can choose the wrong magnetic order, or give one to a crystal that really has none."], "caution": "Some of these results are doubtful; see the notes after them.", "structure": {"cell": {"a": 7.529, "b": 9.366, "c": 5.391, "beta": 133.38}, "sites": [["Cu", "4a", 0, 0, 0], ["Cu", "4c", 0.25, 0.25, 0], ["Sc", "4e", 0, 0.3735, 0.25], ["O", "8f", 0.1613, 0.1799, 0.2172], ["O", "8f", 0.1965, 0.4262, 0.0949]], "relaxed_in": "r²SCAN", "starting_structure": "a calculated one from the Materials Project"}, "values": {"infrared_active_lines": 24, "strongest_line_cm-1": 604, "its_intensity_km_per_mol": 676, "total_intensity_km_per_mol": 4401, "highest_polar_longitudinal_frequency_cm-1": 709, "lines": [{"frequency_cm-1": 157, "symmetry": "Bu (⊥ b)", "relative_intensity": 0, "raman_active": false, "kinetic_energy": "Cu 84%"}, {"frequency_cm-1": 173, "symmetry": "Au (∥ b)", "relative_intensity": 6, "raman_active": false, "kinetic_energy": "Cu 84%"}, {"frequency_cm-1": 185, "symmetry": "Au (∥ b)", "relative_intensity": 0, "raman_active": false, "kinetic_energy": "Cu 83%"}, {"frequency_cm-1": 185, "symmetry": "Bu (⊥ b)", "relative_intensity": 3, "raman_active": false, "kinetic_energy": "Cu 80%"}, {"frequency_cm-1": 189, "symmetry": "Au (∥ b)", "relative_intensity": 2, "raman_active": false, "kinetic_energy": "Cu 61%, O 36%"}, {"frequency_cm-1": 207, "symmetry": "Bu (⊥ b)", "relative_intensity": 3, "raman_active": false, "kinetic_energy": "Cu 79%"}, {"frequency_cm-1": 216, "symmetry": "Au (∥ b)", "relative_intensity": 4, "raman_active": false, "kinetic_energy": "Cu 76%"}, {"frequency_cm-1": 222, "symmetry": "Bu (⊥ b)", "relative_intensity": 7, "raman_active": false, "kinetic_energy": "Cu 62%, Sc 23%"}, {"frequency_cm-1": 227, "symmetry": "Au (∥ b)", "relative_intensity": 35, "raman_active": false, "kinetic_energy": "Sc 51%, Cu 43%"}, {"frequency_cm-1": 244, "symmetry": "Ag", "relative_intensity": null, "raman_active": true, "kinetic_energy": "Sc 85%"}, {"frequency_cm-1": 250, "symmetry": "Bg", "relative_intensity": null, "raman_active": true, "kinetic_energy": "Sc 98%"}, {"frequency_cm-1": 264, "symmetry": "Bg", "relative_intensity": null, "raman_active": true, "kinetic_energy": "Sc 94%"}, {"frequency_cm-1": 270, "symmetry": "Bu (⊥ b)", "relative_intensity": 16, "raman_active": false, "kinetic_energy": "Cu 43%, Sc 35%, O 22%"}, {"frequency_cm-1": 297, "symmetry": "Ag", "relative_intensity": null, "raman_active": true, "kinetic_energy": "O 90%"}, {"frequency_cm-1": 298, "symmetry": "Bu (⊥ b)", "relative_intensity": 83, "raman_active": false, "kinetic_energy": "Sc 55%, Cu 26%, O 19%"}, {"frequency_cm-1": 302, "symmetry": "Au (∥ b)", "relative_intensity": 28, "raman_active": false, "kinetic_energy": "Cu 88%"}, {"frequency_cm-1": 331, "symmetry": "Bg", "relative_intensity": null, "raman_active": true, "kinetic_energy": "O 95%"}, {"frequency_cm-1": 340, "symmetry": "Bg", "relative_intensity": null, "raman_active": true, "kinetic_energy": "O 97%"}, {"frequency_cm-1": 349, "symmetry": "Ag", "relative_intensity": null, "raman_active": true, "kinetic_energy": "O 96%"}, {"frequency_cm-1": 365, "symmetry": "Bu (⊥ b)", "relative_intensity": 80, "raman_active": false, "kinetic_energy": "O 86%"}, {"frequency_cm-1": 385, "symmetry": "Bu (⊥ b)", "relative_intensity": 30, "raman_active": false, "kinetic_energy": "O 89%"}, {"frequency_cm-1": 420, "symmetry": "Bg", "relative_intensity": null, "raman_active": true, "kinetic_energy": "O 100%", "motion": "stretches Cu–O"}, {"frequency_cm-1": 432, "symmetry": "Au (∥ b)", "relative_intensity": 27, "raman_active": false, "kinetic_energy": "O 84%"}, {"frequency_cm-1": 459, "symmetry": "Au (∥ b)", "relative_intensity": 5, "raman_active": false, "kinetic_energy": "O 89%"}, {"frequency_cm-1": 464, "symmetry": "Ag", "relative_intensity": null, "raman_active": true, "kinetic_energy": "O 100%", "motion": "stretches Cu–O"}, {"frequency_cm-1": 480, "symmetry": "Bu (⊥ b)", "relative_intensity": 54, "raman_active": false, "kinetic_energy": "O 64%, Cu 36%", "motion": "stretches Cu–O"}, {"frequency_cm-1": 502, "symmetry": "Bg", "relative_intensity": null, "raman_active": true, "kinetic_energy": "O 100%", "motion": "stretches Cu–O"}, {"frequency_cm-1": 510, "symmetry": "Bu (⊥ b)", "relative_intensity": 45, "raman_active": false, "kinetic_energy": "O 71%, Cu 29%", "motion": "stretches Cu–O"}, {"frequency_cm-1": 516, "symmetry": "Au (∥ b)", "relative_intensity": 47, "raman_active": false, "kinetic_energy": "O 64%, Cu 36%", "motion": "stretches Cu–O"}, {"frequency_cm-1": 527, "symmetry": "Ag", "relative_intensity": null, "raman_active": true, "kinetic_energy": "O 100%", "motion": "stretches Cu–O"}, {"frequency_cm-1": 529, "symmetry": "Au (∥ b)", "relative_intensity": 0, "raman_active": false, "kinetic_energy": "O 83%, Cu 17%", "motion": "stretches Cu–O"}, {"frequency_cm-1": 549, "symmetry": "Ag", "relative_intensity": null, "raman_active": true, "kinetic_energy": "O 100%", "motion": "stretches Cu–O"}, {"frequency_cm-1": 551, "symmetry": "Bg", "relative_intensity": null, "raman_active": true, "kinetic_energy": "O 100%", "motion": "stretches Cu–O"}, {"frequency_cm-1": 563, "symmetry": "Bg", "relative_intensity": null, "raman_active": true, "kinetic_energy": "O 100%", "motion": "stretches Cu–O"}, {"frequency_cm-1": 604, "symmetry": "Bu (⊥ b)", "relative_intensity": 100, "raman_active": false, "kinetic_energy": "O 78%, Cu 22%", "motion": "stretches Cu–O"}, {"frequency_cm-1": 623, "symmetry": "Ag", "relative_intensity": null, "raman_active": true, "kinetic_energy": "O 100%", "motion": "stretches Cu–O"}, {"frequency_cm-1": 632, "symmetry": "Au (∥ b)", "relative_intensity": 49, "raman_active": false, "kinetic_energy": "O 82%, Cu 18%", "motion": "stretches Cu–O"}, {"frequency_cm-1": 639, "symmetry": "Bu (⊥ b)", "relative_intensity": 18, "raman_active": false, "kinetic_energy": "O 77%, Cu 23%", "motion": "stretches Cu–O"}, {"frequency_cm-1": 679, "symmetry": "Au (∥ b)", "relative_intensity": 5, "raman_active": false, "kinetic_energy": "O 85%", "motion": "stretches Cu–O"}]}, "ground_state": {"method": "r²SCAN", "program": "dft", "energy_above_hull_meV_per_atom": 4, "magnetic_order": "antiferromagnetic"}, "notes_on_the_results": {"notes": ["The second strongest line, at 298 cm⁻¹, is 83% as strong as the strongest, so a small error could make them change places.", "The Born charges, as means over directions and each element's atoms, are 1.67 for Cu, 4.14 for Sc and −1.87 for O. A line's dipole needn't follow from the mean Born charges, since their principal values run from 0.12 to 2.92 for Cu and from −2.82 to −1.22 for O.", "The remaining notes are on the crystal's structure and ground state.", "Without a U, the gap in r²SCAN of a compound with moments on an open d shell can be several times too narrow."]}, "run_times": {"this_property": ["r²SCAN finite-difference Γ-point phonons with their ground state (28 atoms, 150 k-points, spin-polarised): 67 min on 16 vCPUs (AMD EPYC).", "r²SCAN single point with Berry-phase polarisation, 22 runs (28 atoms, 196 k-points, spin-polarised): 3.7 to 9.4 min each on 16 vCPUs (AMD EPYC), summing to 2.8 h.", "HSE06 single point (28 atoms, 36 k-points, spin-polarised): 2.1 min on 16 vCPUs (AMD EPYC).", "HSE06 DFPT permittivity and Born charges with their ground state (28 atoms, 36 k-points, spin-polarised): 84 min on 32 vCPUs (AMD EPYC).", "Together these used 108 vCPU-hours."]}}